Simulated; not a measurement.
{"material": "amorphous Al₇₉Zr₂₁ oxide", "family": "amorphous high-κ oxides", "design": {"base": "Al", "second": "Zr", "second_percent": 21, "third": null, "third_percent": 0, "fourth": null, "fourth_percent": 0, "nitrogen": 0}, "nominal_atomic_percent": {"Al": 30.33, "O": 61.61, "Zr": 8.06}, "method": "The learned potential PET-MAD-S 1.6 cooled 6 melts of about 99 atoms (starting temperature 3500 to 4100 K) at 76 to 90 K/ps, with its pressure corrected to DFT's, to 45% of their starting temperature, and then to 300 K in a few ps. r²SCAN+rVV10 then relaxed each glass's atoms and volume at 0 K. Springs kept the hot anions from pairing. So fast a quench leaves more disorder than a real glass has, and the composition may really crystallise or unmix. VASP then calculated the cells in r²SCAN+rVV10 at one k-point, without spin. A cell counts as relaxed if no force is over 0.15 eV/Å. A learned potential proposes how the ions follow a strain or a field, and directions in which it slides are pinned. That can leave one cell's modulus a fifth too high. The moduli are Voigt's averages, an upper bound. Neighbours are counted within 1.32 times the cation's usual distance to its three nearest anions, and their means are over the cations. The mean bond length averages each kind of bond's median. The formation energy is from the elements' crystals and molecules, whose runs had their own cutoff and k-meshes, with no correction. The electrons' responses are plain r²SCAN's. The spectrum is of independent electrons on a finer mesh, with the empty bands raised by HSE06's shift. Tauc's line is fitted where α is 30,000 to 200,000 per cm, and no gap is given where it ends well below the cells' lowest transitions. The index is at 633 nm, from ε∞ in a finite field, with that spectrum's dispersion.", "check_against_measurements": {"summary": "Against measurements on dense films and bulk glasses of oxides and oxynitrides, this method's mean error, and its root-mean-square error in a change, were: density 1% low and 5% (45 cases); Young's modulus 18% low and 21% (29 cases); index 1% high and 3% (34 cases); dielectric constant κ 3% low and 37% (76 cases); Tauc gap 13% low and 23% (31 cases, and 1 with no value). Over amorphous materials of all sorts, they were 1% high and 2% for 50 bond lengths, and 1% high and 13% for 53 coordination numbers. No formation energy or thermal conductivity was compared.", "properties": {"density": {"bar": "met", "least_change_taken_as_resolved": "12%"}, "Young's modulus": {"bar": "missed, with an error in a change of 21% (23% among films), against a bar of 11% and 64% for predicting no change", "least_change_taken_as_resolved": "26%"}, "refractive index": {"bar": "missed, with an error in a change of 4.1% among films, against a bar of 3.5% and 19% for predicting no change", "least_change_taken_as_resolved": "7%"}, "dielectric constant κ": {"bar": "missed, with an error in a change of 37% (45% among films), against a bar of 15% and 90% for predicting no change", "least_change_taken_as_resolved": "57%"}, "Tauc gap": {"bar": "missed, with an error in a change of 23%, against a bar of 9% and 39% for predicting no change", "least_change_taken_as_resolved": "26%"}, "mean bond length": {"bar": "missed, with an error in a change of 2.7% among films, against a bar of 2% and 22% for predicting no change", "least_change_taken_as_resolved": "4%"}, "mean coordination number": {"bar": "missed, with an error in a change of 13% (15% among films), against a bar of 10% and 69% for predicting no change", "least_change_taken_as_resolved": "17%"}}}, "density_g_per_cm3": {"mean": 3.81, "standard_error": 0.044, "cells": 6}, "youngs_modulus_gpa": {"mean": 141.711, "standard_error": 11.542, "cells": 6}, "refractive_index": {"mean": 1.815, "standard_error": 0.011, "cells": 4}, "static_dielectric_constant": {"mean": 12.639, "standard_error": 0.459, "cells": 4}, "tauc_gap_ev": {"mean": 5.43, "standard_error": 0.061, "cells": 4}, "mean_coordination": {"mean": 5.088, "standard_error": 0.074, "cells": 6}, "mean_bond_length_angstrom": {"mean": 1.9, "standard_error": 0.006, "cells": 6}, "formation_energy_ev_per_atom": {"mean": -3.312, "standard_error": 0.006, "cells": 6}, "reuss_lower_bound_on_youngs_modulus_gpa": 112.007, "neighbours": {"Al": {"O": {"number": 4.722, "median_distance_angstrom": 1.814}}, "O": {"Al": {"number": 2.322, "median_distance_angstrom": 1.814}, "Zr": {"number": 0.847, "median_distance_angstrom": 2.137}}, "Zr": {"O": {"number": 6.458, "median_distance_angstrom": 2.137}}}, "spectrum": {"note": "Near and below the gap it includes the defect states that so fast a quench leaves.", "photon_energy_ev": [4.4, 4.9, 5.4, 5.9, 6.4, 6.9, 7.4, 7.9, 8.4], "epsilon_2": [0.0, 0.001, 0.036, 0.156, 0.541, 1.101, 1.719, 2.142, 2.462]}, "notes_on_the_results": {"remarks": ["HSE06's highest filled and lowest empty levels at Γ, which may be a defect's, lie 5.71, 5.11, 5.25, 4.91 eV apart in the cells. It puts the six levels on each side of the gap 1.22 eV further apart, on average, than r²SCAN does.", "Tauc's line is fitted to the cells' mean r²SCAN spectrum of independent electrons, raised by that much, where α is 30,000 to 200,000 cm⁻¹. α first reaches 10,000 cm⁻¹ at 5.65 eV and 100,000 cm⁻¹ at 6.55 eV.", "The cells' own indices are 1.785, 1.815, 1.835, 1.823, and those cells' mean density is 3.828 g/cm³."]}, "run_times": ["melt and quench on the learned potential PET-MAD-S 1.6, 6 runs (99 atoms): 5,628 to 5,799 s each on 4 vCPUs (Intel Xeon).", "r²SCAN+rVV10 relaxation in VASP, 6 runs (99 atoms): 194 to 523 s each on 16 vCPUs (AMD EPYC, Intel Xeon).", "r²SCAN response to a field in VASP, 4 runs (99 atoms): 640 to 1,394 s each on 16 vCPUs (AMD EPYC, Intel Xeon).", "r²SCAN+rVV10 force constants in VASP, 4 runs (99 atoms): 351 to 1,020 s each on 16 vCPUs (AMD EPYC, Intel Xeon).", "r²SCAN+rVV10 elastic constants in VASP, 6 runs (99 atoms): 531 to 881 s each on 16 vCPUs (AMD EPYC, Intel Xeon).", "HSE06 levels in VASP, 4 runs (99 atoms): 142 to 702 s each on 16 vCPUs (AMD EPYC).", "r²SCAN optical spectrum in VASP, 4 runs (99 atoms): 348 to 599 s each on 16 vCPUs (AMD EPYC, Intel Xeon)."]}